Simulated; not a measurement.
{"formula": "SrCd2CoF8", "space_group": "P2/m", "property": "Bader charges", "method": {"name": "r²SCAN+U (U = 2.3 eV on Co), with Bader's analysis of the density", "program": "our DFT code", "known_error": "In our tests on over 100 crystals, our DFT code's and VASP's mean charges of an element differed by 0.01 e in the median, and by about 0.3 e at most, in perchlorates, where our DFT code's match a calculation with all the electrons."}, "notes": ["A Bader charge is not an oxidation state: in a salt it's usually smaller, and in an alloy it also counts how the atoms share the space.", "Our own script averages the atoms' charges, and gives any maximum of the density on a bond between two like atoms of a non-metal or metalloid to those atoms.", "The remaining notes are on the crystal's structure and ground state.", "In our tests on five chlorides and bromides, the gap in r²SCAN with a U was up to 1.5 eV too narrow. We have tested no fluoride, whose gap may be several eV too narrow.", "r²SCAN+U can choose the wrong magnetic order, or give one to a crystal that really has none."], "structure": {"cell": {"a": 3.889, "b": 7.501, "c": 5.389, "beta": 91.51}, "sites": [["Sr", "1a", 0, 0, 0], ["Cd", "2l", 0.5, 0.2651, 0.5], ["Co", "1b", 0, 0.5, 0], ["F", "2m", 0.495, 0, 0.7328], ["F", "2n", 0.48, 0.5, 0.2306], ["F", "4o", 0.0117, 0.2761, 0.752]], "relaxed_in": "r²SCAN+U (U = 2.3 eV on Co)", "starting_structure": "a calculated one from the Alexandria database"}, "values": {"mean_charges_e": {"Sr": 1.71, "Cd": 1.53, "Co": 1.57, "F": -0.79}, "mean_basin_volumes_Å3": {"Sr": 15.4, "Cd": 13.8, "Co": 9.9, "F": 13.0}}, "ground_state": {"method": "r²SCAN+U", "program": "our DFT code", "energy_above_hull_meV_per_atom": 50, "magnetic_order": "antiferromagnetic"}, "run_times": {"this_property": ["Our DFT code, r²SCAN+U single point with Bader charges (24 atoms, 128 k-points, spin-polarised): 73 s on 16 vCPUs (Intel Xeon)."]}}